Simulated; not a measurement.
{"formula": "Y6RuCu5", "space_group": "Cmmm", "property": "electric field gradients and quadrupole couplings", "method": {"name": "r²SCAN", "program": "dft", "known_error": "In our tests on 74 crystals, 83 quadrupole couplings of various elements lay typically 10% from the measured ones, and within 25% four times in five, though small ones can be far off."}, "caution": "Some of these results are doubtful; see the notes after them.", "structure": {"cell": {"a": 4.886, "b": 14.67, "c": 6.89}, "sites": [["Y", "4k", 0, 0, 0.2449], ["Y", "8n", 0, 0.3355, 0.247], ["Ru", "2b", 0.5, 0, 0], ["Cu", "2c", 0.5, 0, 0.5], ["Cu", "4i", 0, 0.1648, 0], ["Cu", "4j", 0, 0.1652, 0.5]], "relaxed_in": "r²SCAN", "starting_structure": "a calculated one from the Alexandria database"}, "values": {"sites": null}, "ground_state": {"method": "r²SCAN", "program": "dft", "energy_above_hull_meV_per_atom": 18, "magnetic_order": "none"}, "notes_on_the_results": {"notes": ["The gradients are for atoms at rest. Vzz is the tensor's principal value of largest size, in 10²¹ V/m², and η its asymmetry. C_Q is the size of eQVzz/h, for ⁶³Cu, which has spin 3/2 and Q = −220 mb (Stone, IAEA, INDC(NDS)-0833, 2021). A site's number counts its element's sites in the structure's order. None is given as a value, since a gradient at Cu didn't settle.", "At Cu1, Vzz = −0.27 along c and η = 0.82, so ⁶³Cu has C_Q = 1.44 MHz and its NQR line at 0.797 MHz. A coarser mesh of k-points changes it by 14%.", "At Cu2, Vzz = +0.50 along c and η = 0.55, so ⁶³Cu has C_Q = 2.68 MHz and its NQR line at 1.40 MHz. A coarser mesh of k-points changes it by 18%.", "The gradient at Cu3 didn't settle, since its Vzz of about +0.19 changes by 0.12 on a coarser mesh of k-points.", "By Löwdin's projections, Cu1's d orbitals hold 9.71 electrons, and dxy + dx²−y² − (dxz + dyz)/2 − dz² is 0.00, with z along the axis of Vzz; Cu2's d orbitals hold 9.70 electrons, and dxy + dx²−y² − (dxz + dyz)/2 − dz² is 0.00, with z along the axis of Vzz. These counts move charge from anions to cations, so they compare only between sites with like neighbours, and to about 0.03 electron. A positive imbalance makes Vzz more positive, but uneven p orbitals, which aren't counted, often outweigh it.", "Vzz at other sites: Y1 −1.94 (with η = 0.97, so of unsure sign), Y2 −1.66, Ru +1.46.", "At another element's site that isn't called unsure, a coarser mesh of k-points may change the gradient by up to a quarter, or by 0.04 × 10²¹ V/m² where it is small."]}, "run_times": {"this_property": ["r²SCAN single point with electric field gradients, 2 runs (12 atoms): 15 s (360 k-points) and 25 s (756 k-points) on 16 vCPUs (AMD EPYC).", "r²SCAN single point (12 atoms, 360 k-points): 21 s on 16 vCPUs (AMD EPYC).", "Together these used 16 vCPU-minutes."]}}